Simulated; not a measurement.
{"formula": "In6Se3S2", "space_group": "R-3m", "property": "lattice thermal conductivity", "of": {"temperature_K": 600}, "method": {"name": "the phonons' Boltzmann equation with three-phonon, four-phonon and isotope scattering but none by electrons, and wave-like tunnelling between branches, on forces from r²SCAN+rVV10", "program": "The DFT code, phono3py 4.13 and FourPhonon 1.3, with our own scripts for the force constants", "known_error": "In our tests near 300 K, some in PBEsol, crystals that were too anharmonic for this method or had imaginary modes came out at 0.3 to 4 times the measured value."}, "notes": ["Se and S are ordered here on sites with like surroundings, over which a real sample may mix them at random. The conductivity is the ordered model's. Scattering by disorder is left out, so the disordered alloy's may be several times lower, above all where it mixes unlike masses.", "An element's sites are numbered in the order in which the structure lists them.", "The supercells' electrons are smeared by 0.2 eV, which weakens any anomaly that comes from the Fermi surface.", "Wavevectors q are in the reciprocal axes of the conventional cell."], "caution": "Some of these results are doubtful; see the notes after them.", "values": {"conductivity_W_per_m_K": null}, "structure": {"cell": {"a": 3.988, "c": 60.219}, "sites": [["In", "6c", 0, 0, 0.093], ["In", "6c", 0, 0, 0.1841], ["In", "6c", 0, 0, 0.3625], ["Se", "3a", 0, 0, 0], ["Se", "6c", 0, 0, 0.2799], ["S", "6c", 0, 0, 0.4582]], "relaxed_in": "r²SCAN+rVV10", "starting_structure": "a calculated one from the Alexandria database"}, "ground_state": {"method": "r²SCAN+rVV10", "program": "dft", "energy_above_hull_meV_per_atom": 82, "magnetic_order": "none"}, "notes_on_the_results": {"notes": ["The conductivity isn't settled, since in displacements as large as thermal motion's at 600 K the cubic forces are 38.7% of the harmonic ones, and we trust force constants of the lattice at rest only up to 30%. The fitted force constants give no imaginary phonon.", "Its phonons' widths are on average 17.5% of their frequencies, counting none as over 100%, where we trust this perturbation theory only up to 8%. Without four-phonon scattering, whose calculated rates are unsure once they are so high, the mean width would be 11.1%. The solution itself came to 0.43 W/(m K), as a mean over directions. That and the figures below may be far off, and count as no values. In our tests, crystals that were too anharmonic mostly came out at 0.4 to 0.9 times their measured conductivities, but CuI at 4 times. The force constants were fitted to the forces in 92 randomly displaced supercells, without the long-range forces of Born charges, which need a gap.", "By direction, the solution came to 0.48 W/(m K) in the plane of a and b, and 0.32 along c.", "In r²SCAN+rVV10 the crystal has no gap, or one of under 0.1 eV. Heat that electrons carry, which is most of a good metal's, is left out, and so is their scattering of phonons. In our test, InAs, InSb and black phosphorus, whose calculated gaps are under 0.1 eV, came within 13% of their measured conductivities. Cu, TiC and θ-TaN came within 15% of the lattice's part in published calculations that have that scattering, but W was 4 times as high. Al was about 2 to 3.5 times as high as published even without it. TiN, HfN, TaC and NbC, which were checked for their high values, were 4 to 9 times as high as published lattice parts.", "The heat capacity is 1.64 MJ/(m³ K). In displacements as large as classical thermal motion's, the cubic forces are 39% of the harmonic ones. The strongest bonds set that figure, which says little of a loosely held atom. Over all the modes, most of which carry little heat, the phonons' widths are on average 17.5% of their frequencies, and would be 11.1% without four-phonon scattering. Four-phonon collisions make 27% of the scattering of those that carry the heat.", "Half of the heat is carried by phonons below 37 cm⁻¹, and nine tenths below 105, in a spectrum that reaches 206. Half is carried by free paths of over 1.7 nm, in modes that hold 2.8% of the heat capacity. Half is carried by phonons that are faster than 1.4 km/s, and half by those that live longer than 1.1 ps. These medians follow whichever modes still carry the heat, so more scattering can raise them.", "By frequency, in steps of 20 cm⁻¹ from zero, the shares of the heat are 21, 32, 14, 14, 7, 4, 1 and 2%, with 3% above 160. By branch, counted from the lowest at each wavevector, the first 6 carry 12, 17, 15, 6, 6 and 3%, and the other 27 together 41%.", "These are the 8 modes with the largest shares of the heat on this mesh of 867 wavevectors, each with its number of equivalent wavevectors, its frequency, speed and lifetime, and their joint share: branch 3 at q = (1/17, 0, 0), ×6, 19 cm⁻¹, 3.1 km/s, 4.3 ps, 3.8%; branch 2 at q = (1/17, 0, 0), ×6, 11 cm⁻¹, 2.0 km/s, 8.6 ps, 3.4%; branch 2 at q = (0, 1/17, 1), ×6, 12 cm⁻¹, 1.5 km/s, 12 ps, 2.3%; branch 3 at q = (1/17, 1/17, 1), ×12, 21 cm⁻¹, 2.0 km/s, 4.0 ps, 2.3%; branch 5 at q = (1/17, 0, 1), ×6, 23 cm⁻¹, 2.8 km/s, 3.1 ps, 2.0%; branch 1 at q = (1/17, 0, 0), ×6, 9 cm⁻¹, 1.6 km/s, 6.4 ps, 1.6%; branch 5 at q = (0, 1/17, 1), ×6, 26 cm⁻¹, 2.9 km/s, 1.8 ps, 1.3%; branch 2 at q = (1/17, 0, 1), ×6, 18 cm⁻¹, 2.1 km/s, 2.8 ps, 1.1%. The modes nearest Γ also stand for the longer waves that the mesh misses, so their shares, and those of the lowest frequencies, depend on the mesh. The four-phonon rates are sampled at random, so the lifetime and share of a mode that is scattered mostly that way can be far off.", "It would be 22% higher without four-phonon scattering, the same with one isotope of each element, and 2% lower by relaxation times, which treat every collision as resisting the flow. Tunnelling between modes gives 55% of it, or 0.23 W/(m K), which is left out of the shares of the heat above. Our own correction for the longest sound waves, which phono3py's mesh samples poorly, gives 4% of the conductivity. In grains of 100 nm, whose walls scatter every phonon, it is 0.42 W/(m K), or 98% as much. Of the heat in those grains, tunnelling aside, half is carried below 38 cm⁻¹ and nine tenths below 108, and the lowest three branches carry 42%. With the bulk crystal's tunnelling, the conductivity within such a grain is 0.47 W/(m K) along a, 0.47 along b and 0.32 along c. Tunnelling isn't calculated again for the mean values without four-phonon scattering, with one isotope of each element and in grains, but is held at 0.23 W/(m K).", "By the fitted force constants, the lowest optical mode at Γ is 25 cm⁻¹, moving the atoms mostly perpendicular to c, with 69% of its kinetic energy on In (28% on In2 and 26% on In3) and 26% on Se (15% on Se2 and 11% on Se1); and the lowest mode of the waves that double the cell, at q = (0, 0, 3/2), is 14 cm⁻¹, moving the atoms mostly perpendicular to c, with 54% of its kinetic energy on In (45% on In3) and 45% on Se (29% on Se2 and 16% on Se1). Under 40 cm⁻¹ the fit can be off by tens of cm⁻¹, and can hide a weak instability.", "At 600 K its phonons are strongly damped. Heat then also shifts their frequencies, which is left out, and can change the value by a third or more.", "A separate calculation of its harmonic spectrum, by frozen waves, found no imaginary mode at its own wavevectors."]}, "run_times": {"this_property": ["Drawing of randomly displaced supercells: 1 s on 4 vCPUs (AMD EPYC).", "r²SCAN+rVV10 single point, 96 runs: from 21 s (33 atoms, 32 k-points) to 2.3 min (55 atoms, 36 k-points) on 16 vCPUs, summing to 78 min.", "phono3py and FourPhonon, phonon Boltzmann transport with three-phonon scattering and randomly sampled four-phonon processes, after a fit of force constants to given forces (11 atoms, 867 three-phonon q-points): 4.0 min on 16 vCPUs (AMD EPYC).", "Together these used 22 vCPU-hours."]}}